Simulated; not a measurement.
{"material": "amorphous SiO₂/largely crystalline HfO₂ with an oxide layer of 75% Lu and 25% Ba", "family": "dipole layers between amorphous silica and largely crystalline hafnia", "design": {"dopant": "Lu", "codopant": "Ba", "share": 25}, "added_cations_1e14_per_cm2": {"Ba": 1.81, "Lu": 5.44}, "method": "Learned potentials made this structure. NEP89 quenched the two films, and PET-MAD relaxed them, and then, with every mass set to 25 u, melted the middle of the stack at 5000 K, held it at 3200 K for 4.5 ps, cooled it to 1400 K in 9 ps and then to 100 K, and relaxed it. r²SCAN at 500 eV (PAW, Γ point, dipole correction) then relaxed it for up to 12 steps, towards 0.12 eV/Å. Atoms tagged 0 stayed where the potentials put them, and those tagged 2 moved as one body. The undoped stacks' and crystalline oxides' values were calculated beforehand in the DFT code, with the same PAW files. A threshold shift is the vacuum step of a blank, which is the same stack with a layer of HfO₂, less this stack's.", "check_against_measurements": "This method missed its check: for six elements, differences between mean shifts were 0.32 V off, where 0.25 was allowed and predicting no change gives 0.44. That supports a large change's direction, and not its size. The other quantities are unchecked. No measured shift was compared for Ba. No measured shift was compared for Lu.", "limits": "There is no silicon channel, gate metal or fixed charge, and the layer was put at the interface by hand. The potentials have no explicit long-range electrostatics. PET-MAD's energies favour large dipoles more than r²SCAN's do, so it probably exaggerates differences between layers. The slab's free faces can set its gap. The melt's height is fixed by an assumed volume for each oxide, which the added thickness mostly repeats.", "note": "This is one small glass. Its step scatters from glass to glass by 0.6 to 1.2 V, depending on the layer, so only the mean of many is a prediction. A state's shares are as the DFT code divides it among the atoms, and another division would give other shares.", "zero_of_the_shifts": "The blank only adds HfO₂ to HfO₂, which should shift nothing, yet its vacuum step lies 0.26 ± 0.05 V from that of the stack with no layer, for an unknown cause. So the zero of these shifts is unsure by about that much, and those from the blank were mostly more negative than the measured ones.", "threshold_shift_of_all_cells_V": {"mean": -0.548, "standard_error": 0.073, "cells": 128, "mean_from_the_stack_with_no_layer": -0.284}, "r2SCAN": {"vacuum_step_hafnia_less_silica_eV": -1.126, "slab_gap_eV": 4.267, "highest_filled_state_shares": {"O": 0.93, "Si": 0.02, "Hf": 0.0, "Ba": 0.0, "Lu": 0.05}, "lowest_empty_state_shares": {"O": 0.4, "Si": 0.0, "Hf": 0.59, "Ba": 0.0, "Lu": 0.0}, "threshold_shift_V": -0.423, "largest_force_left_eV_per_angstrom": 1.241, "dopants": {"Ba": {"effective_coordination_number": 5.24, "oxygen_bond_angstrom": 2.735, "share_of_its_oxygens_on_Si": 0.6, "share_of_its_oxygens_on_Hf": 0.7}, "Lu": {"effective_coordination_number": 5.5, "oxygen_bond_angstrom": 2.213, "share_of_its_oxygens_on_Si": 0.69, "share_of_its_oxygens_on_Hf": 0.38}}, "Si_O_Si_bridges": 38, "oxygens_on_one_Si": 20, "O_O_bonds": 0}, "structure_from_the_learned_potentials": {"cell_angstrom": [10.5, 10.5, 29.0], "elements": "O O Si O O O O O O O Si O O O Si Si O O Si Si O O Si Si O O Si O Si Si O Si Si Si Si Si O Si Si O Si O Si O O O O O Si O O O O O O Si O O O O O O O Si O O Si O O O O O Hf O O Hf O O O O O Hf Hf Hf O Hf O O O O Hf O O O Hf O O Hf Hf O O O O O O O Hf O O O Hf Hf Hf O O O O O O O O Hf O O O Hf Hf Hf O Hf O Hf O O Hf O O O O Hf Hf Hf O O O O O O O O Ba Lu Lu O O O O Lu Ba Lu O Lu Lu", "tags": "0101110100101101000010010111110001110000000001010000111101111101111110002112122122111122222122111122112112122111211221212211211212222112112212211111111111111111111", "positions_angstrom": [[8.918, 8.432, 8.3], [4.97, 4.748, 11.514], [9.775, 1.052, 7.066], [7.8, 10.057, 9.953], [9.471, 8.457, 10.972], [5.457, 0.278, 10.953], [4.837, 8.443, 7.898], [1.015, 5.479, 14.571], [6.283, 1.078, 8.514], [0.777, 1.049, 6.479], [2.475, 0.071, 13.615], [5.702, 6.305, 5.47], [10.123, 1.248, 11.115], [4.645, 6.514, 9.833], [7.134, 6.383, 6.342], [10.365, 10.208, 16.248], [3.78, 4.45, 5.215], [2.109, 9.531, 5.354], [1.842, 8.138, 6.196], [5.511, 2.351, 7.868], [4.72, 8.448, 11.997], [2.535, 3.349, 7.168], [4.111, 5.93, 5.865], [9.448, 4.316, 10.294], [6.579, 3.515, 7.646], [3.346, 6.482, 15.226], [0.347, 1.828, 9.738], [3.624, 3.725, 15.076], [9.449, 7.025, 11.855], [8.291, 8.547, 9.772], [4.159, 5.885, 7.489], [8.142, 3.76, 7.368], [2.794, 3.078, 8.738], [3.1, 2.295, 15.683], [4.942, 6.948, 15.201], [8.701, 1.942, 11.706], [8.94, 2.442, 6.767], [2.239, 0.499, 6.052], [9.228, 8.556, 6.71], [8.087, 7.658, 5.94], [5.133, 6.892, 8.333], [8.111, 5.044, 6.342], [3.501, 2.99, 5.904], [4.367, 2.756, 8.937], [4.866, 2.257, 6.394], [0.247, 3.436, 9.912], [2.849, 6.98, 5.547], [8.889, 3.576, 11.679], [3.508, 9.333, 8.228], [3.264, 0.193, 7.333], [6.653, 6.576, 7.884], [2.259, 8.384, 7.764], [8.124, 6.815, 12.718], [7.183, 7.518, 10.21], [1.454, 10.499, 16.202], [4.224, 9.764, 11.25], [0.204, 7.961, 6.252], [2.773, 4.423, 9.666], [7.404, 1.93, 10.73], [2.732, 6.115, 11.611], [2.383, 9.005, 14.098], [0.995, 0.615, 13.402], [8.663, 4.085, 8.878], [6.68, 0.678, 10.019], [3.465, 9.585, 9.809], [9.762, 5.828, 10.77], [3.722, 5.334, 10.637], [1.918, 1.806, 9.325], [8.456, 1.017, 12.994], [9.102, 10.183, 6.457], [2.8, 1.732, 5.121], [9.939, 0.973, 8.686], [10.309, 7.978, 23.452], [5.092, 0.004, 20.192], [8.911, 4.025, 17.673], [6.808, 2.731, 23.454], [10.056, 1.976, 18.726], [1.561, 4.024, 23.826], [3.308, 1.255, 22.065], [4.995, 7.934, 20.013], [10.307, 9.23, 21.868], [3.309, 2.729, 23.452], [5.329, 1.154, 18.198], [10.359, 9.077, 19.729], [9.345, 0.954, 16.135], [8.414, 6.034, 18.105], [8.559, 1.585, 23.879], [3.308, 6.506, 22.067], [6.81, 6.505, 22.066], [8.557, 9.274, 23.826], [8.559, 5.393, 22.354], [8.555, 9.919, 20.184], [10.31, 6.508, 22.063], [1.558, 1.583, 23.877], [8.407, 2.151, 17.453], [8.524, 6.743, 16.322], [3.333, 5.184, 18.072], [10.45, 3.834, 19.351], [3.309, 7.98, 23.453], [5.058, 1.583, 23.878], [1.483, 10.456, 20.089], [9.837, 9.224, 15.022], [10.308, 1.257, 22.066], [6.363, 9.914, 17.955], [6.571, 4.941, 18.258], [5.059, 6.833, 23.878], [5.15, 6.482, 18.54], [6.808, 9.229, 21.87], [10.308, 3.98, 21.872], [9.994, 7.155, 18.948], [6.696, 9.138, 19.75], [2.111, 4.869, 16.075], [6.81, 7.978, 23.453], [1.55, 5.225, 20.196], [5.617, 6.251, 13.922], [5.054, 4.024, 23.827], [8.555, 4.025, 23.828], [1.642, 7.996, 20.016], [6.809, 1.256, 22.066], [4.846, 2.722, 19.504], [8.561, 6.833, 23.879], [5.058, 0.143, 22.353], [8.614, 4.792, 20.108], [3.363, 7.692, 18.152], [3.308, 3.98, 21.868], [3.301, 3.99, 19.751], [6.671, 3.772, 19.813], [1.557, 0.144, 22.351], [5.035, 5.193, 20.257], [5.058, 5.394, 22.354], [5.058, 9.274, 23.827], [8.557, 0.144, 22.353], [6.808, 3.978, 21.87], [7.122, 7.36, 18.896], [3.362, 9.122, 19.747], [1.557, 9.274, 23.824], [10.287, 9.725, 17.82], [6.589, 1.692, 16.598], [3.309, 9.228, 21.869], [10.309, 2.729, 23.454], [1.558, 6.619, 18.562], [1.558, 5.394, 22.354], [1.557, 6.833, 23.878], [7.227, 1.989, 19.099], [3.351, 1.095, 14.588], [5.584, 6.57, 16.609], [1.25, 7.305, 16.613], [1.808, 2.779, 19.466], [3.837, 1.953, 17.067], [3.22, 0.12, 12.179], [7.053, 9.726, 15.537], [2.228, 6.94, 13.369], [1.601, 1.127, 18.177], [4.832, 8.581, 15.239], [1.643, 2.811, 16.22], [3.443, 10.284, 18.106], [0.739, 4.893, 17.735], [10.136, 7.042, 15.167], [5.714, 3.612, 13.614], [6.035, 6.822, 11.832], [0.125, 7.51, 12.921], [9.972, 9.967, 12.854], [2.924, 8.839, 16.306]]}, "structure_after_r2SCAN": {"cell_angstrom": [10.5, 10.5, 29.0], "elements": "O O Si O O O O O O O Si O O O Si Si O O Si Si O O Si Si O O Si O Si Si O Si Si Si Si Si O Si Si O Si O Si O O O O O Si O O O O O O Si O O O O O O O Si O O Si O O O O O Hf O O Hf O O O O O Hf Hf Hf O Hf O O O O Hf O O O Hf O O Hf Hf O O O O O O O Hf O O O Hf Hf Hf O O O O O O O O Hf O O O Hf Hf Hf O Hf O Hf O O Hf O O O O Hf Hf Hf O O O O O O O O Ba Lu Lu O O O O Lu Ba Lu O Lu Lu", "tags": "0101110100101101000010010111110001110000000001010000111101111101111110002112122122111122222122111122112112122111211221212211211212222112112212211111111111111111111", "positions_angstrom": [[8.918, 8.432, 8.3], [4.688, 5.008, 11.686], [9.775, 1.052, 7.066], [7.642, 9.958, 9.972], [9.433, 8.468, 10.952], [5.418, 0.417, 10.993], [4.837, 8.443, 7.898], [0.84, 5.407, 14.267], [6.283, 1.078, 8.514], [0.777, 1.049, 6.479], [2.364, 0.103, 13.549], [5.702, 6.305, 5.47], [10.113, 1.243, 11.097], [4.648, 6.562, 9.829], [7.134, 6.383, 6.342], [9.845, 9.946, 16.112], [3.78, 4.45, 5.215], [2.109, 9.531, 5.354], [1.842, 8.138, 6.196], [5.511, 2.351, 7.868], [4.779, 8.537, 11.958], [2.535, 3.349, 7.168], [4.111, 5.93, 5.865], [9.455, 4.292, 10.28], [6.579, 3.515, 7.646], [3.129, 6.677, 15.074], [0.355, 1.825, 9.734], [3.499, 3.801, 15.194], [9.43, 7.001, 11.762], [8.247, 8.494, 9.758], [4.159, 5.885, 7.489], [8.142, 3.76, 7.368], [2.794, 3.078, 8.738], [2.878, 2.358, 15.615], [4.697, 7.218, 15.199], [8.696, 1.943, 11.677], [8.94, 2.442, 6.767], [2.239, 0.499, 6.052], [9.228, 8.556, 6.71], [8.087, 7.658, 5.94], [5.133, 6.892, 8.333], [8.111, 5.044, 6.342], [3.501, 2.99, 5.904], [4.367, 2.756, 8.937], [4.866, 2.257, 6.394], [0.261, 3.433, 9.9], [2.849, 6.98, 5.547], [8.925, 3.572, 11.682], [3.508, 9.333, 8.228], [3.264, 0.193, 7.333], [6.653, 6.576, 7.884], [2.259, 8.384, 7.764], [8.251, 6.674, 12.83], [7.301, 7.33, 10.286], [0.933, 10.294, 16.165], [4.222, 9.837, 11.233], [0.204, 7.961, 6.252], [2.764, 4.429, 9.647], [7.476, 1.938, 10.627], [2.458, 6.403, 11.266], [2.289, 9.028, 14.002], [0.882, 0.625, 13.355], [8.663, 4.085, 8.878], [6.656, 0.706, 10.025], [3.487, 9.621, 9.797], [9.759, 5.823, 10.7], [3.584, 5.473, 10.619], [1.927, 1.795, 9.325], [8.388, 0.975, 12.921], [9.102, 10.183, 6.457], [2.8, 1.732, 5.121], [9.939, 0.973, 8.686], [9.952, 7.776, 23.241], [4.732, -0.2, 19.97], [8.372, 3.59, 17.745], [6.451, 2.528, 23.243], [9.807, 1.664, 18.552], [1.204, 3.822, 23.615], [2.952, 1.053, 21.854], [4.686, 7.776, 19.777], [9.95, 9.028, 21.657], [2.952, 2.527, 23.241], [4.916, 0.964, 18.118], [10.003, 8.908, 19.532], [8.773, 0.661, 15.929], [8.1, 5.761, 18.01], [8.202, 1.382, 23.667], [2.952, 6.304, 21.855], [6.453, 6.303, 21.855], [8.2, 9.071, 23.615], [8.202, 5.191, 22.142], [8.207, 9.744, 20.017], [9.952, 6.306, 21.851], [1.2, 1.38, 23.665], [8.026, 1.673, 17.537], [8.29, 5.93, 16.096], [2.913, 5.01, 17.909], [10.116, 3.552, 19.223], [2.952, 7.777, 23.242], [4.701, 1.381, 23.667], [1.145, 10.252, 19.826], [9.494, 8.978, 14.826], [9.951, 1.054, 21.855], [6.27, 9.97, 17.776], [6.192, 4.737, 17.999], [4.702, 6.631, 23.667], [4.764, 6.282, 18.383], [6.451, 9.026, 21.659], [9.951, 3.778, 21.661], [9.614, 6.954, 18.817], [6.398, 8.973, 19.476], [1.784, 4.847, 15.882], [6.453, 7.776, 23.242], [1.193, 5.014, 20.021], [5.662, 6.846, 13.988], [4.697, 3.822, 23.616], [8.198, 3.823, 23.617], [1.262, 7.8, 19.844], [6.452, 1.054, 21.855], [4.522, 2.541, 19.388], [8.204, 6.63, 23.667], [4.702, -0.059, 22.142], [8.239, 4.672, 19.951], [2.951, 7.477, 18.004], [2.951, 3.777, 21.657], [2.961, 3.787, 19.549], [6.373, 3.574, 19.599], [1.2, -0.059, 22.14], [4.704, 5.01, 20.047], [4.701, 5.191, 22.143], [4.701, 9.071, 23.615], [8.2, -0.058, 22.142], [6.451, 3.776, 21.659], [6.782, 7.169, 18.602], [3.0, 8.899, 19.548], [1.2, 9.072, 23.613], [9.645, 9.362, 17.607], [6.161, 1.817, 16.555], [2.952, 9.026, 21.658], [9.952, 2.527, 23.243], [1.132, 6.396, 18.424], [1.201, 5.192, 22.143], [1.2, 6.631, 23.667], [6.846, 1.709, 19.148], [3.211, 1.083, 14.616], [5.216, 6.28, 16.432], [0.832, 6.971, 16.424], [1.459, 2.582, 19.36], [3.367, 1.916, 17.108], [3.189, 0.158, 12.164], [6.406, 10.327, 14.795], [2.122, 6.95, 13.179], [1.382, 0.981, 17.976], [4.561, 8.758, 15.643], [1.348, 2.821, 15.945], [3.151, 10.09, 17.907], [0.24, 4.666, 17.616], [9.69, 6.759, 14.79], [6.187, 4.365, 15.204], [5.985, 6.763, 11.881], [0.111, 7.539, 12.793], [9.904, 9.902, 12.774], [2.448, 8.658, 16.176]]}, "run_times": ["melt and quench of 2 cells with the learned potential PET-MAD, 64 runs (163 atoms): 1,997 to 6,034 s each on 4 vCPUs (AMD EPYC, Intel Xeon).", "r²SCAN relaxation, 128 runs (163 atoms): 150 to 2,032 s each on 16 vCPUs (AMD EPYC, Intel Xeon).", "HSE06 single point, 4 runs (163 atoms): 460 to 1,134 s each on 16 vCPUs (AMD EPYC, Intel Xeon)."]}